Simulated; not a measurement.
{"formula": "MgPd14Pt", "space_group": "P4/mmm", "property": "plasma frequency and Fermi velocity", "method": {"name": "r²SCAN", "program": "The DFT code and BoltzTraP2 26.3.1", "known_error": "In our tests on 28 metals, its plasma frequencies missed the measured ones by 13% in the median and were mostly too high, most of all in the magnets Fe and FeSn, at 1.7 and 2.6 times the measured."}, "notes": ["BoltzTraP2 interpolated the bands from 10625 irreducible k-points. The sums over the Fermi surface are at 300 K, without spin–orbit coupling. The plasma frequency is Drude's, unscreened. All electrons are taken to have one mean free path λ, which isn't calculated. Correlations that make electrons heavier are left out.", "These are the figures of the magnetic order that is given, and can change much with that order.", "The remaining notes are on the crystal's structure and ground state.", "The magnetic orders were compared without spin–orbit coupling, which is strong on Pt, and can change which is lowest."], "caution": "The crystal's structure or ground state is in some doubt; see the notes after the results.", "structure": {"cell": {"a": 5.52, "c": 7.879}, "sites": [["Mg", "1a", 0, 0, 0], ["Pd", "1b", 0, 0, 0.5], ["Pd", "1d", 0.5, 0.5, 0.5], ["Pd", "2e", 0, 0.5, 0.5], ["Pd", "2f", 0, 0.5, 0], ["Pd", "8r", 0.2499, 0.2499, 0.2489], ["Pt", "1c", 0.5, 0.5, 0]], "relaxed_in": "r²SCAN", "starting_structure": "a calculated one from the Alexandria database"}, "values": {"plasma_frequency_eV": 5.0, "rms_fermi_velocity_1e5_m_per_s": 3.47, "resistivity_times_mean_free_path_1e-16_ohm_m2": 8.66, "lowest_plasma_frequency_eV": 4.65, "highest_plasma_frequency_eV": 5.16, "resistivity_times_mean_free_path_along_best_axis_1e-16_ohm_m2": 8.28, "resistivity_times_mean_free_path_along_worst_axis_1e-16_ohm_m2": 9.55, "spin_polarisation_of_current_percent": 0}, "ground_state": {"method": "r²SCAN", "program": "dft", "energy_above_hull_meV_per_atom": 9, "magnetic_order": "ferromagnetic"}, "notes_on_the_results": {"notes": ["The plasma frequency is 5.16 eV in the ab plane and 4.65 along c, with a root mean square of 5.00.", "The resistivity times λ is 8.28 × 10⁻¹⁶ Ω m² in the ab plane and 9.55 along c, with a harmonic mean of 8.66.", "The mean plasma frequency is 3.54 eV for the majority spin and 3.53 eV for the minority spin, which add in squares. In these sums the two spins have 0.23 and 0.96 states per eV and atom, with root-mean-square velocities of 5.57 and 2.73 × 10⁵ m/s. With one relaxation time, the current's spin polarisation is 0%.", "The remaining notes are on the crystal's structure and ground state.", "DFT often gives a metal weak moments that the real one lacks, so this one's may not be real."]}, "run_times": {"this_property": ["r²SCAN single point with band energies, 80 runs (16 atoms, 864 k-points, spin-polarised): from 51 s (bands at 160 k-points) to 4.3 min (bands at 259 k-points) on 16 vCPUs, summing to 2.2 h.", "BoltzTraP2, band interpolation and Boltzmann transport, 5 runs (16 atoms, 43 bands): from 18 s (40 irreducible k-points) to 75 s (1,443 irreducible k-points) on 4 vCPUs (AMD EPYC), summing to 3.2 min.", "BoltzTraP2, band interpolation and Boltzmann transport, 2 runs (16 atoms, 43 bands): 2.2 min (3,888 irreducible k-points) and 12 min (10,625 irreducible k-points) on 32 vCPUs (AMD EPYC).", "Together these used 42 vCPU-hours."]}}